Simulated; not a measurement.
{"formula": "KCuNpS3", "space_group": "Cmcm", "property": "Bader charges", "method": {"name": "r²SCAN, with Bader's analysis of the density", "program": "our DFT code", "known_error": "In our tests on over 100 crystals, our DFT code's and VASP's mean charges of an element differed by 0.01 e in the median, and by about 0.3 e at most, in perchlorates, where our DFT code's match a calculation with all the electrons."}, "notes": ["A Bader charge is not an oxidation state: in a salt it's usually smaller, and in an alloy it also counts how the atoms share the space.", "Our own script averages the atoms' charges, and gives any maximum of the density on a bond between two like atoms of a non-metal or metalloid to those atoms.", "The values leave out spin–orbit coupling.", "The remaining notes are on the crystal's structure and ground state.", "A partly filled 5f shell has several states in r²SCAN, and a calculation can end in one that is up to 0.1 eV per atom above the lowest, with another gap and another ranking of the magnetic orders.", "The ground state's moments on neptunium are the spins alone, without the orbital moments that spin–orbit coupling brings. The real moments on neptunium, and their order, may be quite different, or they may vanish.", "r²SCAN puts the filled 5f levels of neptunium too high and the empty ones too low, so the real gap may be much wider than r²SCAN's.", "r²SCAN can choose the wrong magnetic order, or give one to a crystal that really has none."], "caution": "The crystal's structure or ground state is in some doubt; see the notes after the results.", "structure": {"cell": {"a": 3.982, "b": 13.916, "c": 10.31}, "sites": [["K", "4c", 0, 0.2569, 0.25], ["Cu", "4c", 0, 0.5329, 0.25], ["Np", "4a", 0, 0, 0], ["S", "4c", 0, 0.939, 0.25], ["S", "8f", 0, 0.3768, 0.5644]], "relaxed_in": "r²SCAN", "starting_structure": "a measured one from the Crystallography Open Database"}, "values": {"mean_charges_e": {"K": 0.84, "Cu": 0.46, "Np": 1.99, "S": -1.1}, "mean_basin_volumes_Å3": {"K": 21.3, "Cu": 13.3, "Np": 18.8, "S": 29.8}}, "ground_state": {"method": "r²SCAN", "program": "our DFT code", "energy_above_hull_meV_per_atom": 0, "magnetic_order": "ferromagnetic", "kind_of_order_is_decided_in_this_method": false}, "notes_on_the_results": {"notes": ["The remaining notes are on the crystal's structure and ground state.", "The magnetic order is undecided, since the states that were compared may fill their orbitals differently.", "An earlier run with moments ended about 31 meV per atom below the ground state that is given, in a state of the electrons that the final runs didn't find again. So the crystal's energy is probably too high by about that, and the differences between its magnetic orders are in doubt."]}, "run_times": {"this_property": ["Our DFT code, r²SCAN single point with Bader charges (12 atoms, 144 k-points, spin-polarised): 2.2 min on 16 vCPUs (AMD EPYC)."]}}